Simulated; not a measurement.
{"material": "amorphous SiO₂/largely crystalline HfO₂ with an oxide layer of 75% Sr and 25% Mg", "family": "dipole layers between amorphous silica and largely crystalline hafnia", "design": {"dopant": "Mg", "codopant": "Sr", "share": 75}, "added_cations_1e14_per_cm2": {"Mg": 1.81, "Sr": 5.44}, "method": "Learned potentials made this structure. NEP89 quenched the two films, and PET-MAD relaxed them, and then, with every mass set to 25 u, melted the middle of the stack at 5000 K, held it at 3200 K for 4.5 ps, cooled it to 1400 K in 9 ps and then to 100 K, and relaxed it. r²SCAN at 500 eV (PAW, Γ point, dipole correction) then relaxed it for up to 12 steps, towards 0.12 eV/Å. Atoms tagged 0 stayed where the potentials put them, and those tagged 2 moved as one body. The undoped stacks' and crystalline oxides' values were calculated beforehand in the DFT code, with the same PAW files. A threshold shift is the vacuum step of a blank, which is the same stack with a layer of HfO₂, less this stack's.", "check_against_measurements": "This method missed its check: for six elements, differences between mean shifts were 0.32 V off, where 0.25 was allowed and predicting no change gives 0.44. That supports a large change's direction, and not its size. The other quantities are unchecked. Measured with Sr alone, in other stacks: the most negative of five caps of unknown dose (Kirsch et al., Applied Physics Letters, 2008), whose shifts were 0.25 to 0.6 V in size (Sivasubramani et al., VLSI Symposium 2007).", "limits": "There is no silicon channel, gate metal or fixed charge, and the layer was put at the interface by hand. The potentials have no explicit long-range electrostatics. PET-MAD's energies favour large dipoles more than r²SCAN's do, so it probably exaggerates differences between layers. The slab's free faces can set its gap. The melt's height is fixed by an assumed volume for each oxide, which the added thickness mostly repeats.", "note": "This is one small glass. Its step scatters from glass to glass by 0.6 to 1.2 V, depending on the layer, so only the mean of many is a prediction. A state's shares are as the DFT code divides it among the atoms, and another division would give other shares.", "zero_of_the_shifts": "The blank only adds HfO₂ to HfO₂, which should shift nothing, yet its vacuum step lies 0.26 ± 0.05 V from that of the stack with no layer, for an unknown cause. So the zero of these shifts is unsure by about that much, and those from the blank were mostly more negative than the measured ones.", "threshold_shift_of_all_cells_V": {"mean": -1.016, "standard_error": 0.078, "cells": 127, "mean_from_the_stack_with_no_layer": -0.744}, "r2SCAN": {"vacuum_step_hafnia_less_silica_eV": -0.301, "slab_gap_eV": 4.252, "highest_filled_state_shares": {"Si": 0.0, "O": 0.95, "Hf": 0.05, "Mg": 0.0, "Sr": 0.0}, "lowest_empty_state_shares": {"Si": 0.11, "O": 0.68, "Hf": 0.03, "Mg": 0.02, "Sr": 0.17}, "threshold_shift_V": -1.393, "largest_force_left_eV_per_angstrom": 0.076, "dopants": {"Mg": {"effective_coordination_number": 4.32, "oxygen_bond_angstrom": 2.028, "share_of_its_oxygens_on_Si": 0.62, "share_of_its_oxygens_on_Hf": 0.5}, "Sr": {"effective_coordination_number": 5.11, "oxygen_bond_angstrom": 2.557, "share_of_its_oxygens_on_Si": 0.59, "share_of_its_oxygens_on_Hf": 0.45}}, "Si_O_Si_bridges": 42, "oxygens_on_one_Si": 12, "O_O_bonds": 0}, "structure_from_the_learned_potentials": {"cell_angstrom": [10.5, 10.5, 29.0], "elements": "Si O O O O O Si O O O O O Si Si O Si O O O Si O O O Si O Si Si Si O O Si Si O Si Si Si O O O Si Si O Si O O Si O O O O O Si O Si O O O O Si O Si O Si O O O O O O O O O O O O O O O Hf Hf O O O O O Hf Hf Hf Hf O O O O O O O Hf O Hf Hf O Hf O Hf Hf O O O O O Hf O O O O O O Hf O O O Hf O O Hf Hf O Hf O O Hf O Hf Hf O Hf O O O O O O Hf Hf O Mg Sr O Sr Mg O O Sr O Sr O Sr Sr O O", "tags": "1101111100111111100001001000011101100010000010000010101010100010111001111112221212212121112122112122222122211121121221121211111222122122111222111111111111111111", "positions_angstrom": [[0.291, 1.92, 11.922], [9.746, 5.819, 13.583], [5.498, 1.942, 7.927], [3.71, 7.83, 10.089], [10.277, 0.718, 12.863], [4.818, 9.956, 14.46], [2.589, 6.741, 9.626], [2.712, 2.413, 15.093], [8.62, 5.064, 6.828], [3.021, 6.167, 8.134], [3.922, 3.531, 11.644], [7.412, 4.714, 11.748], [5.399, 10.262, 12.971], [9.838, 4.187, 13.748], [4.452, 5.823, 12.866], [7.463, 3.796, 15.55], [6.014, 6.643, 10.722], [2.45, 4.68, 5.925], [6.457, 4.384, 8.156], [3.416, 8.642, 6.388], [3.221, 0.674, 7.567], [8.219, 5.856, 9.374], [1.993, 8.897, 7.184], [6.089, 3.212, 7.105], [7.215, 6.684, 13.848], [8.752, 9.887, 7.45], [2.376, 6.126, 6.619], [6.188, 8.374, 7.939], [5.011, 3.895, 6.102], [3.792, 1.487, 10.01], [3.299, 4.977, 12.197], [3.51, 1.99, 11.522], [9.232, 0.253, 6.15], [7.522, 5.986, 10.842], [8.648, 7.02, 13.207], [0.744, 7.982, 7.711], [3.233, 3.182, 7.92], [9.786, 8.64, 7.622], [1.163, 7.528, 9.263], [7.53, 5.58, 7.943], [8.826, 3.444, 6.729], [0.48, 1.343, 7.768], [0.002, 1.269, 6.208], [3.533, 9.895, 5.358], [2.533, 5.666, 10.86], [3.462, 3.5, 6.321], [7.404, 2.807, 6.257], [4.726, 8.61, 7.322], [8.807, 0.345, 8.769], [3.287, 2.171, 5.414], [7.98, 5.156, 16.258], [3.953, 1.818, 8.469], [0.411, 3.88, 14.944], [2.821, 0.724, 5.961], [2.238, 4.518, 13.345], [9.991, 2.781, 5.801], [6.956, 0.148, 12.969], [9.069, 2.975, 8.271], [5.212, 8.034, 10.648], [6.768, 6.92, 7.521], [9.789, 1.638, 8.828], [0.836, 6.633, 6.781], [2.074, 3.903, 14.875], [7.237, 9.408, 7.276], [4.341, 0.975, 12.486], [10.249, 1.696, 10.376], [1.936, 1.764, 11.908], [3.229, 7.18, 5.707], [1.272, 0.677, 5.447], [5.179, 8.973, 11.961], [8.392, 3.597, 14.194], [6.123, 8.814, 9.507], [0.965, 5.45, 19.714], [8.956, 5.456, 19.997], [8.882, 1.887, 20.013], [10.017, 5.409, 23.593], [1.96, 5.415, 23.632], [7.528, 3.666, 21.824], [2.333, 1.989, 18.433], [0.812, 0.159, 23.213], [8.908, 0.304, 17.992], [10.054, 3.658, 21.635], [1.961, 8.908, 23.632], [6.585, 7.196, 17.897], [4.761, 5.421, 23.574], [10.245, 0.245, 19.522], [3.392, 8.913, 22.097], [10.327, 3.717, 19.566], [2.406, 5.376, 18.171], [9.143, 7.162, 18.015], [4.763, 1.92, 23.575], [1.106, 0.438, 17.908], [10.054, 7.16, 21.636], [4.803, 7.165, 21.615], [0.928, 1.96, 19.902], [6.15, 1.926, 19.678], [8.645, 5.416, 22.12], [0.921, 9.021, 19.524], [8.644, 1.916, 22.12], [0.812, 7.161, 23.214], [7.53, 7.168, 21.824], [6.053, 0.169, 23.207], [4.762, 8.918, 23.571], [2.19, 9.202, 17.893], [0.813, 3.66, 23.214], [2.274, 0.161, 21.814], [4.802, 3.664, 21.619], [3.651, 0.352, 17.801], [7.928, 8.917, 16.186], [3.628, 5.376, 19.905], [6.054, 3.667, 23.207], [3.809, 3.481, 17.905], [3.663, 8.816, 19.549], [7.202, 5.418, 23.637], [3.638, 1.89, 19.982], [2.276, 3.664, 21.817], [10.017, 8.917, 23.592], [7.725, 8.984, 18.179], [6.343, 3.819, 17.871], [1.964, 1.91, 23.632], [6.177, 8.935, 19.639], [6.054, 7.168, 23.204], [8.906, 3.636, 18.181], [2.695, 4.95, 15.964], [5.085, 7.124, 19.369], [7.742, 5.449, 18.303], [1.435, 7.152, 17.892], [3.393, 1.913, 22.1], [7.204, 1.92, 23.642], [7.526, 0.17, 21.825], [5.085, 3.698, 19.524], [7.202, 8.92, 23.638], [3.392, 5.416, 22.1], [5.024, 0.108, 19.402], [2.273, 7.163, 21.812], [8.644, 8.919, 22.118], [8.938, 8.962, 19.943], [4.199, 6.381, 17.609], [5.897, 4.061, 15.043], [4.801, 0.166, 21.618], [10.022, 1.91, 23.588], [10.052, 0.157, 21.633], [10.43, 7.21, 19.538], [7.655, 1.967, 18.295], [1.683, 9.092, 15.975], [4.671, 4.696, 16.519], [2.202, 0.163, 14.237], [10.307, 3.383, 12.405], [8.707, 9.721, 11.521], [6.196, 5.068, 13.224], [8.467, 7.171, 11.556], [6.221, 5.441, 19.771], [5.021, 1.497, 15.979], [9.323, 8.42, 13.64], [8.61, 0.283, 14.897], [1.236, 3.649, 17.997], [10.29, 7.397, 15.846], [5.929, 7.788, 15.503], [7.508, 2.247, 16.151], [6.358, 0.226, 17.808]]}, "structure_after_r2SCAN": {"cell_angstrom": [10.5, 10.5, 29.0], "elements": "Si O O O O O Si O O O O O Si Si O Si O O O Si O O O Si O Si Si Si O O Si Si O Si Si Si O O O Si Si O Si O O Si O O O O O Si O Si O O O O Si O Si O Si O O O O O O O O O O O O O O O Hf Hf O O O O O Hf Hf Hf Hf O O O O O O O Hf O Hf Hf O Hf O Hf Hf O O O O O Hf O O O O O O Hf O O O Hf O O Hf Hf O Hf O O Hf O Hf Hf O Hf O O O O O O Hf Hf O Mg Sr O Sr Mg O O Sr O Sr O Sr Sr O O", "tags": "1101111100111111100001001000011101100010000010000010101010100010111001111112221212212121112122112122222122211121121221121211111222122122111222111111111111111111", "positions_angstrom": [[0.261, 1.997, 11.894], [9.621, 5.895, 13.437], [5.498, 1.942, 7.927], [3.661, 7.861, 10.081], [10.251, 0.818, 12.86], [4.68, 9.961, 14.378], [2.564, 6.758, 9.606], [2.517, 2.46, 15.01], [8.62, 5.064, 6.828], [3.021, 6.167, 8.134], [3.915, 3.591, 11.606], [7.367, 4.757, 11.657], [5.328, 10.304, 12.936], [9.689, 4.263, 13.598], [4.326, 5.927, 12.786], [7.3, 3.866, 15.358], [5.948, 6.645, 10.636], [2.45, 4.68, 5.925], [6.457, 4.384, 8.156], [3.416, 8.642, 6.388], [3.221, 0.674, 7.567], [8.238, 5.878, 9.344], [1.993, 8.897, 7.184], [6.089, 3.212, 7.105], [7.085, 6.767, 13.667], [8.752, 9.887, 7.45], [2.376, 6.126, 6.619], [6.188, 8.374, 7.939], [5.011, 3.895, 6.102], [3.78, 1.508, 10.007], [3.218, 5.015, 12.134], [3.482, 2.054, 11.502], [9.232, 0.253, 6.15], [7.48, 6.04, 10.774], [8.534, 7.114, 13.089], [0.744, 7.982, 7.711], [3.233, 3.182, 7.92], [9.786, 8.64, 7.622], [1.144, 7.539, 9.254], [7.53, 5.58, 7.943], [8.826, 3.444, 6.729], [0.48, 1.343, 7.768], [0.002, 1.269, 6.208], [3.533, 9.895, 5.358], [2.456, 5.663, 10.796], [3.462, 3.5, 6.321], [7.404, 2.807, 6.257], [4.726, 8.61, 7.322], [8.807, 0.345, 8.769], [3.287, 2.171, 5.414], [7.808, 5.237, 16.045], [3.953, 1.818, 8.469], [0.246, 3.959, 14.805], [2.821, 0.724, 5.961], [2.132, 4.515, 13.224], [9.991, 2.781, 5.801], [6.87, 0.219, 12.976], [9.069, 2.975, 8.271], [5.172, 8.056, 10.62], [6.768, 6.92, 7.521], [9.789, 1.638, 8.828], [0.836, 6.633, 6.781], [1.903, 3.949, 14.76], [7.237, 9.408, 7.276], [4.298, 1.046, 12.472], [10.24, 1.686, 10.36], [1.902, 1.848, 11.856], [3.229, 7.18, 5.707], [1.272, 0.677, 5.447], [5.156, 9.02, 11.91], [8.248, 3.662, 14.018], [6.098, 8.835, 9.493], [0.776, 5.525, 19.5], [8.766, 5.547, 19.759], [8.685, 1.96, 19.769], [9.806, 5.498, 23.347], [1.749, 5.504, 23.386], [7.317, 3.755, 21.578], [2.134, 2.068, 18.165], [0.601, 0.248, 22.967], [8.725, 0.398, 17.715], [9.843, 3.747, 21.389], [1.75, 8.997, 23.386], [6.394, 7.281, 17.696], [4.55, 5.51, 23.328], [10.052, 0.329, 19.27], [3.181, 9.002, 21.852], [10.143, 3.801, 19.328], [2.218, 5.46, 17.962], [8.955, 7.231, 17.789], [4.552, 2.009, 23.33], [0.912, 0.504, 17.647], [9.843, 7.249, 21.39], [4.592, 7.254, 21.369], [0.732, 2.036, 19.632], [5.948, 2.021, 19.456], [8.434, 5.505, 21.874], [0.719, 9.11, 19.301], [8.433, 2.005, 21.874], [0.601, 7.25, 22.968], [7.319, 7.257, 21.578], [5.842, 0.258, 22.961], [4.551, 9.007, 23.326], [2.007, 9.273, 17.7], [0.602, 3.749, 22.968], [2.063, 0.25, 21.568], [4.591, 3.753, 21.373], [3.466, 0.416, 17.559], [7.718, 8.962, 15.992], [3.436, 5.462, 19.672], [5.843, 3.756, 22.961], [3.624, 3.557, 17.676], [3.458, 8.897, 19.32], [6.991, 5.507, 23.391], [3.428, 1.972, 19.728], [2.065, 3.753, 21.571], [9.806, 9.006, 23.346], [7.514, 9.065, 17.972], [6.146, 3.913, 17.636], [1.752, 1.999, 23.386], [5.968, 9.027, 19.423], [5.843, 7.257, 22.958], [8.713, 3.723, 17.957], [2.512, 5.046, 15.788], [4.892, 7.206, 19.156], [7.549, 5.542, 18.087], [1.245, 7.227, 17.699], [3.182, 2.002, 21.854], [6.993, 2.009, 23.396], [7.315, 0.259, 21.58], [4.883, 3.782, 19.297], [6.99, 9.008, 23.392], [3.181, 5.504, 21.854], [4.821, 0.2, 19.178], [2.062, 7.252, 21.567], [8.433, 9.008, 21.872], [8.736, 9.057, 19.695], [4.015, 6.476, 17.389], [5.738, 4.124, 14.84], [4.59, 0.255, 21.373], [9.81, 1.999, 23.342], [9.841, 0.246, 21.387], [10.236, 7.284, 19.314], [7.463, 2.058, 18.092], [1.531, 9.099, 15.778], [4.505, 4.771, 16.327], [2.062, 0.162, 14.125], [10.217, 3.464, 12.272], [8.621, 9.859, 11.533], [6.075, 5.132, 13.065], [8.376, 7.276, 11.443], [6.028, 5.521, 19.548], [4.879, 1.564, 15.786], [9.224, 8.496, 13.538], [8.567, 0.353, 14.936], [1.045, 3.743, 17.757], [10.177, 7.387, 15.674], [5.741, 7.818, 15.313], [7.343, 2.324, 15.956], [6.173, 0.319, 17.603]]}, "run_times": ["melt and quench of 2 cells with the learned potential PET-MAD, 64 runs (160 atoms): 2,063 to 6,401 s each on 4 vCPUs (AMD EPYC, Intel Xeon).", "r²SCAN relaxation, 127 runs (160 atoms): 87 to 799 s each on 16 vCPUs (AMD EPYC, Intel Xeon).", "HSE06 single point, 4 runs (160 atoms): 402 to 529 s each on 16 vCPUs (AMD EPYC)."]}